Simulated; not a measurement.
{"formula": "Na2USiO6", "space_group": "I4_1/acd", "property": "relaxed structure and formation energy", "method": {"name": "r²SCAN", "program": "dft", "known_error": "On compounds of Pa to Cm in our tests, with or without rVV10, it missed over 50 measured formation enthalpies by 0.07 to 0.08 eV per atom and 147 volumes by 2.2% on average. Its competing phases and elements may have used any of our builds. Put on one zero, their energies agreed within 0.13 meV per atom in nine of ten, but about one magnetic run in fifty ended in another state."}, "notes": ["A learned potential took the relaxation's first steps, and DFT finished it. No distortion of lower symmetry was looked for, except any that an order of spins or orbitals brings, so the crystal may be unstable against one.", "The values with spin–orbit coupling rest on a further run, with no atom moved. All the others leave it out. With Pa to Cm we haven't tested the coupling's effect on the formation energy against measurement, and it can differ much between functionals and between programs.", "The hull is built from a list of measured and predicted phases of these elements, in the same method. Most of those were relaxed by a learned potential and then loosely by DFT, which in a few left the potential's cell as it was.", "In our tests the cohesive energies of Th to Cm missed by up to 1 eV per atom.", "A label such as Na1 counts that element's sites, in the structure's order.", "The formation energy is relative to bcc Na, α-U, diamond Si and O₂ molecules.", "A real form can lie above another if it is made at high pressure or temperature. DFT can also misrank two forms, as r²SCAN puts rutile above anatase, and hcp Co above bcc.", "Uranium has no stable isotope, so this crystal is radioactive.", "Where empty 5f levels set the gap, that in r²SCAN can be far narrower than a hybrid functional's, and we haven't tested it against measurement.", "With spin–orbit coupling a gap in r²SCAN is usually too narrow, so it needn't be nearer the real one than the gap without."], "caution": "Some of these results are doubtful; see the notes after them.", "values": {"formation_energy_eV_per_atom": -2.843, "energy_above_hull_meV_per_atom": 49, "cohesive_energy_eV_per_atom": 5.78, "band_gap_eV": 2.29, "gap_is_direct": true, "least_direct_gap_eV": 2.29, "density_g_per_cm3": 4.87, "volume_Å3_per_atom": 13.93, "magnetic_order": "none", "formation_energy_with_spin_orbit_eV_per_atom": -2.862, "band_gap_with_spin_orbit_eV": 2.05, "least_direct_gap_with_spin_orbit_eV": 2.05, "dimensions_of_bonding": 3, "is_polar": false, "nearest_neighbours_Å": {"Si–O": 1.63, "U–O": 1.86, "Na–O": 2.3}, "neighbours": {"Na1": "8 O (4 at 2.41 and 4 at 3.17 Å) [4 more O at 3.56 Å]", "Na2": "8 O (4 at 2.50 and 4 at 2.85 Å)", "Na3": "6 O (2 at 2.30, 2 at 2.55 and 2 at 2.70 Å)", "U": "6 O (2 at 1.86, 2 at 2.21 and 2 at 2.22 Å, the nearest two 180° apart) [UO₆ octahedron, uneven bonds, angles 86 to 94°]", "Si": "4 O (2 at 1.63 and 2 at 1.64 Å) [SiO₄ tetrahedron, angles 105 to 112°]", "O1": "1 Si at 1.63 Å, 1 U at 2.21 Å and 2 Na at 2.70 and 2.85 Å", "O2": "1 U at 1.86 Å and 3 Na (1 at 2.41, 1 at 2.50 and 1 at 2.55 Å)", "O3": "1 Si at 1.64 Å, 1 U at 2.22 Å and 2 Na at 2.30 and 3.17 Å"}, "shortest_distances_of_other_pairs_Å": {"Na–U": 3.07, "Na–Si": 3.36, "Na–Na": 3.43, "U–Si": 3.65}, "lowest_mixture_of_other_formulas": [{"formula": "Na2U2O7", "space_group": "C2/m", "share_of_atoms": 0.55, "formation_energy_eV_per_atom": -3.025, "structure_is_from": "the Materials Project"}, {"formula": "Na2Si2O5", "space_group": "P2_1/c", "share_of_atoms": 0.45, "formation_energy_eV_per_atom": -2.728, "structure_is_from": "the Materials Project"}], "energy_above_that_mixture_meV_per_atom": 49}, "measured": ["Measured: density 4.85 g/cm³ (single crystal).", "Measured: volume 13.52 Å³/atom (diffraction)."], "structure": {"origin_choice": 2, "cell": {"a": 12.674, "c": 13.873}, "sites": [["Na", "8a", 0, 0.25, 0.375], ["Na", "8b", 0, 0.25, 0.125], ["Na", "16f", 0.1914, 0.4414, 0.125], ["U", "16c", 0, 0, 0], ["Si", "16e", 0.0894, 0, 0.25], ["O", "32g", 0.017, 0.0286, 0.1564], ["O", "32g", 0.0675, 0.1304, 0.4956], ["O", "32g", 0.1517, 0.0822, 0.9728]], "relaxed_in": "r²SCAN", "before_relaxation": {"source": "a calculated one from the Materials Project", "space_group": "I4_1/acd", "origin_choice": 2, "cell": {"a": 12.872, "c": 14.016}, "sites": [["Na", "8a", 0, 0.25, 0.375], ["Na", "8b", 0, 0.25, 0.125], ["Na", "16f", 0.1952, 0.4452, 0.125], ["U", "16c", 0, 0, 0], ["Si", "16e", 0.0906, 0, 0.25], ["O", "32g", 0.0181, 0.0224, 0.1555], ["O", "32g", 0.0666, 0.1309, 0.4984], ["O", "32g", 0.1512, 0.0808, 0.9774]]}}, "notes_on_the_results": {"notes": ["Through its 8 O, Na1 shares edges with 2 Na and 4 U, and corners with 8 Na and 4 Si. Through its 8 O, Na2 shares faces with 2 Na, edges with 2 Na and 4 U, and corners with 4 Si. Through its 6 O, Na3 shares faces with 1 Na and 2 U, and corners with 4 Na (Na–O–Na 114 to 158°) and 4 Si. Through its 6 O, U shares faces with 2 Na, edges with 4 Na, and corners with 4 Si. Through its 4 O, Si shares corners with 8 Na and 4 U.", "Another structure of this formula, one built by analogy with a form of Na₂UGeO₆, in space group P4_2/m, lies 49 meV per atom below the crystal. That structure has a formation energy of −2.891 eV per atom and 13.4 Å³ per atom, and is listed with 20 atoms in its primitive cell. On its own mesh of k-points, that structure's gap is 2.5 eV in r²SCAN.", "The relaxed crystal is itself among the listed phases, one from the Materials Project, and the Materials Project or the COD lists a sample in its space group.", "No moments survive from a start with parallel spins.", "The band gap is direct, at Γ.", "Its band edges weren't searched for again with spin–orbit coupling, so its gap with that may be too wide."]}, "run_times": {"relaxation_and_ground_state": ["The learned potential PET-OMat, first guess at the structure, which DFT may not use (80 atoms): 11 s on 4 vCPUs (Intel Xeon).", "r²SCAN single point, 2 runs (80 atoms): 16 s (2×2×2 k-mesh, spin-polarised) and 47 s (45 k-points) on 16 vCPUs.", "r²SCAN single point (80 atoms, 2×2×2 k-mesh): 57 s on 4 vCPUs (Intel Xeon).", "r²SCAN relaxation (80 atoms, 2×2×2 k-mesh, 9 steps): 3.8 min on 16 vCPUs (Intel Xeon).", "r²SCAN single point with band energies, 2 runs (80 atoms, 2×2×2 k-mesh): 13 s (bands at 3 k-points) and 28 s (bands at 32 k-points) on 16 vCPUs (AMD EPYC).", "r²SCAN+SOC single point with band energies (80 atoms, 2×2×2 k-mesh, bands at 9 k-points): 54 s on 16 vCPUs (AMD EPYC).", "Together these used 1.8 vCPU-hours."]}}